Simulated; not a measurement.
{"formula": "BeCl2", "space_group": "Ibam", "property": "point defect", "of": {"defect": "V on Be's site"}, "method": {"name": "r²SCAN+rVV10 supercell at one k-point, searched from several starting structures in PBEsol, corrected for its size, and set against HSE06's band edges", "program": "VASP 6.6.1, with our DFT code for the band edges and the permittivity, and pydefect 0.10.1 for the correction", "known_error": "Twenty-nine levels of Ti to Cu, nearly all in tetrahedral semiconductors, were 0.2 eV from measured ones on average, but both in gaps of over 3.5 eV were 0.8 too high; formation energies were 0.5 eV off for Schottky and Frenkel pairs, nearly all in halides, and a like calculation of neutral oxygen vacancies was 0.8 eV off."}, "notes": ["Charges from +3 to −3 were calculated, in a supercell of 48 atoms whose images lie 10.4 Å apart. There, at one mean-value k-point, away from Γ, VASP relaxed 39 defect structures with PBEsol, and then, with r²SCAN+rVV10, the best at each charge that the defect held. A relaxation stops, often at its first step in the second functional, once it is predicted to gain under 4 meV more in the first or 8 meV in the second, and that gain is counted. One that runs out of steps may have up to 50 meV left. The size correction (after Kumagai and Oba) uses a static permittivity of 3.0 to 4.8 by axis.", "Only the nearest neighbours are listed, so longer bonds may be left out.", "The remaining notes are on the crystal's structure and ground state.", "A real form can lie above another if it is made at high pressure or temperature. DFT can also misrank two forms, as r²SCAN puts rutile above anatase, and hcp Co above bcc.", "The gap of a halide in r²SCAN+rVV10 is typically 25 to 35% too narrow, by our tests."], "caution": "Some of these results are doubtful; see the notes after them.", "structure": {"cell": {"a": 5.155, "b": 9.693, "c": 5.204}, "sites": [["Be", "4a", 0, 0, 0.25], ["Cl", "8j", 0.2129, 0.1135, 0]], "relaxed_in": "r²SCAN+rVV10", "starting_structure": "a measured one from the Crystallography Open Database"}, "values": {"stable_charges": null, "transition_levels": null, "formation_energy_with_fermi_level_at_valence_band_top_eV": null, "formation_energy_with_fermi_level_in_mid_gap_eV": null}, "ground_state": {"method": "r²SCAN+rVV10", "program": "our DFT code", "energy_above_hull_meV_per_atom": 16, "magnetic_order": "none"}, "notes_on_the_results": {"notes": ["The band edges are HSE06's, by our DFT code, 7.9 eV apart. Aligned by the mean electrostatic potential, HSE06's valence-band top lies 0.63 eV below r²SCAN+rVV10's, and its conduction-band bottom 0.21 eV above r²SCAN+rVV10's, whose gap is 7.01 eV with the supercell's settings. Unless it is said below, a deep level stays put while those edges move, so its depth changes by that edge's shift.", "The defect's levels aren't settled, since at a charge of −3 the whole cell rearranged. Started from the same rearrangement, the perfect supercell gains nothing that matters in PBEsol, so the rearrangement is the defect's own, and reaches too far for this cell.", "The study goes on without counting those runs of the defect, so none of the numbers below is settled. As the Fermi level rises through the gap, the defect's charge goes from +1 to 0, then −1, then −2. (+1/0) lies 2.49 eV above the valence-band top and 5.36 eV below the conduction-band bottom. (0/−1) lies 6.31 eV above the valence-band top and 1.54 eV below the conduction-band bottom. (−1/−2) lies 7.26 eV above the valence-band top and 0.59 eV below the conduction-band bottom.", "At a charge of +1, with two unpaired electrons and 99% of the atoms' spin on one V, it has 4 Cl at 2.22 Å, where Be had 4 Cl at 2.03 Å. At a charge of 0, with three unpaired electrons and 99% of the atoms' spin on one V, it has 4 Cl at 2.34 to 2.40 Å and 1 Be at 2.77 Å, where Be had 4 Cl at 2.03 Å and 1 Be at 2.60 Å, and lies 0.7 Å off the site. At a charge of −1, with four unpaired electrons and 97% of the atoms' spin on one V, it has 4 Cl at 2.36 to 2.72 Å and 2 Be at 2.64 to 2.84 Å, where Be had 4 Cl at 2.03 Å and 2 Be at 2.60 Å, and lies 0.7 Å off the site. At a charge of −2, with five unpaired electrons and 89% of the atoms' spin on one V, it has 1 Be at 2.30 Å and 4 Cl at 2.43 to 2.62 Å, where Be had 4 Cl at 2.03 Å, and lies 0.6 Å off the site, and one Be atom has moved 1.3 Å towards the defect's site.", "Formation energy, not settled: 1.63 eV with the Fermi level in mid-gap (−0.87 eV at the valence-band top and −0.50 eV at the conduction-band bottom), under the conditions of growth that favour the defect most, with chemical potentials, counted from the elements at 0 K, of −0.40 eV for V and −0.16 eV for Be, in equilibrium with solid VCl₂ from the Materials Project. Where the energy is below zero, the defect would form until it had moved the Fermi level.", "At a charge of +1 the defect can capture an electron from the conduction-band bottom, which frees 5.36 eV. Its luminescence isn't settled, since its levels aren't, so these numbers are only for information. The atoms then move, by 6.5 amu^½ Å in mass-weighted distance, and give 0.92 eV to phonons, so the emission peaks at 4.43 eV. Of that relaxation, 0.21 eV is the correction for the cell's size, mostly for the ions' polarisation beyond it. The motion and its forces are only those within the cell. By the forces that set off that motion, the phonons' mean energy is 36 meV, and so the Huang–Rhys factor is 26. That makes the band 0.43 eV wide at half its height in the cold, and 0.55 eV at 300 K. The two states' parabolas cross 5.3 eV up, which is the classical barrier to capture without light. Any error in HSE06's gap passes into these energies.", "At a charge of −3 at least one starting structure didn't settle, or rearranged the whole cell, and is left out. Where V has a partly filled d or f shell, its levels are less sure, since r²SCAN misplaces such a shell.", "These further numbers aren't settled. Another state at a charge of −3 isn't counted, since the whole cell rearranged. If it is counted, then by r²SCAN+rVV10's own states, at +3, +2, +1, 0, −1, −2 and −3, the uncounted state at a charge of −3 misses being stable by 0.45 eV.", "The remaining notes are on the crystal's structure and ground state.", "The crystal lies 16 meV per atom above another structure of this formula, a measured one (COD 1526854) in space group I4_1/acd."]}, "run_times": {"this_property": ["Our DFT code, r²SCAN single point, 2 runs (6 atoms): 5 s (75 k-points) and 6 s (300 k-points) on 4 vCPUs (AMD EPYC).", "Our DFT code, r²SCAN single point with band energies, 2 runs (6 atoms, 75 k-points): 5 s (bands at 11 k-points) and 6 s (bands at 96 k-points) on 4 vCPUs (AMD EPYC).", "Our DFT code, HSE06 single point with band energies (6 atoms, 48 k-points, bands at 2 k-points): 14 s on 16 vCPUs (Intel Xeon).", "Our DFT code, r²SCAN single point with band energies (6 atoms, 128 k-points, bands at 4 k-points): 6 s on 4 vCPUs (Intel Xeon).", "Our DFT code, r²SCAN DFPT Γ-point phonons, permittivity and Born charges with their ground state (6 atoms, 75 k-points, further k-points of its own for the field's response): 11 s on 4 vCPUs (AMD EPYC).", "pydefect, finite-size charge corrections, 43 runs: 2 to 4 s each on 4 vCPUs, summing to 95 s.", "Its runs, timed or not, include those on the perfect crystal, and any on an element, but not those behind its hull of competing phases."]}}